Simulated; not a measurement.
{"formula": "LiTaO3", "space_group": "R3c", "property": "sound speeds, the Debye temperature, and rough estimates of the thermal conductivity", "method": {"name": "Christoffel's equation for sound, starting from the crystal as relaxed in revPBE", "program": "dft", "run_in": "revPBE", "by_quantity": ["Debye temperature, longitudinal speed of sound, transverse speed of sound: revPBE, from the elastic constants"], "in_general": "The elastic constants, from strained cells in the ground state's own method, give the speeds and the Debye temperature. Cahill's model gives the conductivity of a glass, and Slack's formula a rough one for the crystal, with no scattering calculated and the anharmonicity guessed from Poisson's ratio. In our test on 51 measured crystals, with r²SCAN's elastic constants, Slack's was typically off by a factor of 2.6, either way. The ground state's own program gives the stresses. Our own scripts fit the elastic constants to them, and apply the published formulas."}, "structure": {"cell": {"a": 5.239, "c": 14.01}, "sites": [["Li", "6a", 0, 0, 0], ["Ta", "6a", 0, 0, 0.2182], ["O", "18b", 0.0533, 0.3418, 0.2865]], "relaxed_in": "revPBE", "starting_structure": "a measured one from the Crystallography Open Database"}, "values": {"longitudinal_sound_speed_of_a_polycrystal_in_km/s": 5.42, "shear_sound_speed_of_a_polycrystal_in_km/s": 3.24, "Debye_mean_of_the_sound_speeds_in_km/s": 3.58, "highest_sound_speed_in_any_direction_in_km/s": 5.82, "lowest_sound_speed_in_any_direction_in_km/s": 3.12, "acoustic_impedance_of_a_polycrystal_in_MRayl": 38.3, "Debye_temperature_from_the_elastic_constants_in_K": 478, "least_lattice_thermal_conductivity_at_300_K_by_Cahill's_model_in_W/(m_K)": 1.15, "lattice_thermal_conductivity_at_300_K_by_Slack's_formula_in_W/(m_K)": 14.1}, "notes_on_the_results": {"notes": ["Sound, from the elastic constants by the DFT code's revPBE: in a polycrystal 5.42 km/s lengthwise and 3.24 in shear, from a bulk modulus of 109 GPa, a shear modulus of 73.9 GPa and a density of 7.06 g/cm³. Its acoustic impedance is 38.3 MRayl.", "The three waves' speeds in km/s are 5.33, 3.32 and 3.12 along a; 5.82, 3.12 and 3.12 along c. Over all directions they range from 3.12 to 5.82.", "Debye temperature: 478 K, from a mean speed of 3.58 km/s, which is over the single crystal's directions and weights the slowest waves most.", "Cahill's model gives 1.15 W/(m K) at 300 K for the conductivity that its lattice would have as a glass, which is roughly the least that it could have.", "Slack's formula gives 14 W/(m K) at 300 K, for 10 atoms in the primitive cell and a Grüneisen parameter of 1.38, which is only guessed from Poisson's ratio, 0.22. No scattering of phonons was calculated."]}, "run_times": {"this_calculation": ["revPBE relaxation in a fixed cell for the elastic constants, 5 runs (10 atoms, 196 k-points): from 5 s (2 steps) to 20 s (6 steps) on 4 vCPUs (AMD EPYC), summing to 83 s."]}}